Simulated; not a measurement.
{"formula": "LaAu2Sn", "space_group": "Fm-3m", "property": "relaxed structure and formation energy", "method": {"name": "r²SCAN", "program": "dft", "known_error": "On alloys and other crystals with few anions or none in our tests, it missed measured formation enthalpies by 0.05 eV per atom and volumes by 1.5% on average. Its competing phases and elements may have used any of our builds. Put on one zero, their energies agreed within 0.13 meV per atom in nine of ten, but about one magnetic run in fifty ended in another state."}, "notes": ["A learned potential took the relaxation's first steps, and DFT finished it. No distortion of lower symmetry was looked for, except any that an order of spins or orbitals brings, so the crystal may be unstable against one.", "The values with spin–orbit coupling rest on a further run, with no atom moved. All the others leave it out.", "The hull is built from a list of measured and predicted phases of these elements, in the same method. Most of those were relaxed by a learned potential and then loosely by DFT, which in a few left the potential's cell as it was.", "In our tests the cohesive energies of 22 transition metals missed by 0.4 eV per atom on average, and a compound carries its elements' errors in proportion.", "The states at the Fermi level are averaged over about 0.1 eV.", "The formation energy is relative to double hcp La, fcc Au and grey Sn.", "The relaxed crystal is itself among the listed phases, one from the Materials Project.", "r²SCAN puts grey tin, the reference for Sn, about 0.1 eV per atom too far below white tin, the metal (against the real difference in Mehl et al., arXiv:2010.07168). So a metal's formation energy can be about 0.1 eV too high for each Sn atom, as our fit to measured intermetallics also finds, with a wide scatter. That changes its energy above the hull only where elemental Sn is a competing phase."], "structure": {"cell": {"a": 7.225}, "sites": [["La", "4a", 0, 0, 0], ["Au", "8c", 0.25, 0.25, 0.25], ["Sn", "4b", 0.5, 0.5, 0.5]], "relaxed_in": "r²SCAN", "before_relaxation": {"source": "a calculated one from the Materials Project", "space_group": "Fm-3m", "cell": {"a": 7.218}, "sites": [["La", "4a", 0, 0, 0], ["Au", "8c", 0.25, 0.25, 0.25], ["Sn", "4b", 0.5, 0.5, 0.5]]}}, "values": {"formation_energy_eV_per_atom": -0.738, "energy_above_hull_meV_per_atom": 42, "cohesive_energy_eV_per_atom": 4.25, "band_gap_eV": 0.0, "states_at_fermi_level_per_eV_per_atom": 0.38, "unenhanced_sommerfeld_coefficient_mJ_per_K2_per_mol_of_atoms": 0.9, "density_g_per_cm3": 11.48, "volume_Å3_per_atom": 23.57, "magnetic_order": "none", "formation_energy_with_spin_orbit_eV_per_atom": -0.73, "band_gap_with_spin_orbit_eV": 0.0, "states_at_fermi_level_with_spin_orbit_per_eV_per_atom": 0.41, "dimensions_of_bonding": 3, "is_polar": false, "nearest_neighbours_Å": {"Au–Sn": 3.13, "La–Au": 3.13}, "neighbours": {"La": "8 Au at 3.13 Å and 6 Sn at 3.61 Å", "Au": "4 La at 3.13 Å, 4 Sn at 3.13 Å and 6 Au at 3.61 Å", "Sn": "8 Au at 3.13 Å and 6 La at 3.61 Å"}, "lowest_mixture_of_other_formulas": [{"formula": "LaAu2Sn2", "space_group": "P2_1/m", "share_of_atoms": 0.343, "formation_energy_eV_per_atom": -0.669, "structure_is_from": "our own calculations"}, {"formula": "LaAuSn", "space_group": "P6_3mc", "share_of_atoms": 0.338, "formation_energy_eV_per_atom": -0.956, "structure_is_from": "the Materials Project"}, {"formula": "La14Au51", "space_group": "P-6", "share_of_atoms": 0.319, "formation_energy_eV_per_atom": -0.712, "structure_is_from": "the Materials Project"}], "energy_above_that_mixture_meV_per_atom": 42}, "notes_on_the_results": {"notes": ["Another structure of this formula, one from OQMD in space group P6_3/mmc, lies 41 meV per atom below the crystal. That structure has a formation energy of −0.779 eV per atom and 24.1 Å³ per atom, and is listed with 8 atoms in its primitive cell. On its own mesh of k-points, that structure's gap is zero in r²SCAN.", "No lower state came from starting with parallel or opposed spins."]}, "run_times": {"relaxation_and_ground_state": ["The learned potential PET-MAD, first guess at the structure, which DFT may not use (4 atoms): 12 s on 4 vCPUs (AMD EPYC).", "r²SCAN single point, 9 runs: from 5 s (4 atoms, 5×5×5 k-mesh, spin-polarised) to 24 s (8 atoms, 256 k-points, spin-polarised, light settings) on 4 vCPUs (Intel Xeon), summing to 94 s.", "r²SCAN relaxation, 2 runs (4 atoms): 6 s (432 k-points, 2 steps) and 15 s (13×13×13 k-mesh, 3 steps) on 4 vCPUs (Intel Xeon).", "r²SCAN single point with band energies (4 atoms, 8×8×8 k-mesh, bands at 96 k-points): 11 s on 4 vCPUs (Intel Xeon).", "r²SCAN single point with density of states (4 atoms, 11×11×11 k-mesh): 13 s on 4 vCPUs (Intel Xeon).", "r²SCAN+SOC single point with density of states (4 atoms, 11×11×11 k-mesh): 16 s on 16 vCPUs (Intel Xeon).", "Together these used 14 vCPU-minutes."]}}